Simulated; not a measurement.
{"formula": "MgAlCrO4", "space_group": "Imma", "property": "band gap and magnetic moments under pressure", "method": {"name": "r²SCAN+U (U = 1 eV on Cr), from cells of slightly less and more volume with the shape and atoms relaxed, at 0 K", "program": "dft", "known_error": "In our tests of r²SCAN on nine mostly stiff crystals without moments, the gap's dE/d ln V was on average 1.0 eV from the measured one and its dE/dP 7 meV per GPa, though a soft crystal's error per GPa can be many times that, and those tests say nothing of a magnet's slopes."}, "notes": ["The remaining notes are on the crystal's structure and ground state.", "In our tests on oxides, the gap in r²SCAN with a U missed measured ones by 0.5 eV on average, and was about as often too wide as too narrow.", "r²SCAN+U can choose the wrong magnetic order, or give one to a crystal that really has none."], "structure": {"cell": {"a": 5.765, "b": 5.825, "c": 8.265}, "sites": [["Mg", "4e", 0, 0.25, 0.6254], ["Al", "4c", 0.25, 0.25, 0.25], ["Cr", "4a", 0, 0, 0], ["O", "8h", 0, 0.0296, 0.2412], ["O", "8i", 0.2331, 0.25, 0.0198]], "relaxed_in": "r²SCAN+U (U = 1 eV on Cr)", "starting_structure": "a calculated one, made by putting other elements into a structure from the Materials Project or the Crystallography Open Database and relaxing it with the learned potential PET-OMat"}, "values": {"gap_slope_with_pressure_meV_per_GPa": 9.1, "gap_slope_with_log_volume_eV": -1.76, "least_direct_gap_slope_with_log_volume_eV": -1.61, "log_moment_slope_with_log_volume": 0.18, "hydrostatic_bulk_modulus_GPa": 193}, "ground_state": {"method": "r²SCAN+U", "program": "dft", "energy_above_hull_meV_per_atom": 2, "band_gap_eV": 3.66, "magnetic_order": "antiferromagnetic"}, "notes_on_the_results": {"notes": ["With 2% less and more volume (steps of 0.02 in ln V), and the shape and atoms relaxed, in the same magnetic order, the pressure changes by +4.02 and −3.71 GPa, which is a bulk modulus of 193 GPa. Each 1% of volume changes a by 0.36%, b by 0.37% and c by 0.27%.", "The r²SCAN+U gap changes by +35 meV when squeezed and by −35 meV when stretched, so dE/d ln V is −1.76 eV and dE/dP is 9.1 meV per GPa.", "The least direct gap changes by +32 meV when squeezed and by −32 meV when stretched, so its dE/d ln V is −1.61 eV and its dE/dP is 8.3 meV per GPa.", "The integral of the spin density's size, which is 0.45 μB per atom, changes by −0.35% when squeezed and by +0.36% when stretched, so d ln m/d ln V is 0.18."]}, "run_times": {"this_property": ["r²SCAN+U relaxation in a fixed cell, 6 runs (28 atoms, 150 k-points, spin-polarised): from 17 s (1 step) to 44 s (4 steps) on 16 vCPUs (AMD EPYC), summing to 2.9 min.", "r²SCAN+U single point with band energies, 3 runs (28 atoms, 150 k-points, bands at 47 k-points, spin-polarised): 20 to 25 s each on 16 vCPUs (AMD EPYC), summing to 67 s.", "Together these used 64 vCPU-minutes."]}}